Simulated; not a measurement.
{"formula": "Ca2W2N5", "space_group": "C2/m", "property": "dilute substitutional solute", "of": {"solute": "Mo"}, "method": {"name": "r²SCAN supercell, relaxed in a fixed cell and corrected for its strain", "program": "dft", "known_error": "In pure non-magnetic metals, plain r²SCAN missed 22 measured heats of solution by 0.13 eV on average and up to 0.5, 32 changes of volume by 0.6 Å³ and up to 3.8, with transition metals' the worst, and 18 bindings with a vacancy by 0.07 eV and up to 0.2, and all three heats at saturation were 0.3 to 0.7 eV too high; no compound was checked."}, "notes": ["One atom of Mo took the place of one of W or Ca or N in a supercell of 54 atoms that repeats every 9.5 Å, and the atoms were relaxed in the fixed cell. Each of five unlike sites was calculated.", "An element's sites are numbered in the order in which the structure lists them.", "The values leave out spin–orbit coupling."], "structure": {"cell": {"a": 12.328, "b": 3.692, "c": 5.834, "beta": 99.97}, "sites": [["Ca", "4i", 0.4243, 0, 0.6902], ["W", "4i", 0.1456, 0, 0.8934], ["N", "2a", 0, 0, 0], ["N", "4i", 0.1132, 0, 0.5854], ["N", "4i", 0.3205, 0, 0.9852]], "relaxed_in": "r²SCAN", "starting_structure": "a calculated one from the Alexandria database"}, "values": {"replaces": "W", "heat_of_solution_from_its_element_eV": -0.87, "chemical_potential_of_the_replaced_atom_for_that_heat_from_its_element_eV": -0.99, "heat_of_solution_at_saturation_eV": 0.11, "change_of_volume_Å3_per_solute_atom": -0.2}, "ground_state": {"method": "r²SCAN", "program": "dft", "energy_above_hull_meV_per_atom": 66, "magnetic_order": "none"}, "notes_on_the_results": {"notes": ["Its heat of solution on W is −0.87 eV, counted from bcc Mo (space group Im-3m), so dissolving it gives off heat. By these energies the host lies above a mixture of other phases, and so can't grow in equilibrium. The conditions that those would set stand in for its growth, and of them the one that needs the least of its gas is taken, with a chemical potential, counted from the element at 0 K, of −0.99 eV for W, in equilibrium with solid W₂N₃ from the Materials Project, solid Ca₃W₂N₆ (structure by analogy) and solid CaWN₂ from our own calculations. Those conditions are richer in its gas than 1 bar at 1000 K, so that limit isn't kept here. The heat would be 1.27 eV on Ca, 3.01 eV on N3, 4.38 eV on N1 and 4.43 eV on N2. At saturation the heat on W is 0.11 eV, with chemical potentials, counted from the elements at 0 K, of −0.98 eV for Mo and −0.99 eV for W, in equilibrium with solid W₂N₃ from the Materials Project, solid Ca₃W₂N₆ (structure by analogy), solid Mo₅N₆ (structure by analogy) and solid CaWN₂ from our own calculations. That heat depends on how stable solid Ca₃W₂N₆, solid Mo₅N₆ and solid CaWN₂ really are, for which only a predicted structure was used. The higher the heat at saturation, the less dissolves. The host lies 66 meV per atom above its competing phases of other formulas, and is taken as level with them for the chemical potentials, which is a convention: setting them by the host and some of those phases could move a heat by many times that much.", "With the Mo on W, relaxing moves the nearest atoms: 4 N by 0.02 Å outwards on average. The Mo ends 0.03 Å off the site, and as nearest neighbours has 4 N at 1.74 to 2.04 Å. By the cell's stress and the host's bulk modulus, each atom of Mo would hardly change the crystal's volume, by −0.2 Å³. The Mo has next to no moment.", "With the Mo on Ca, a check fails. Of the 18 atoms over 5.2 Å away, it moves 2 by more than the 0.5 Å that is allowed. The largest such move is Ca's 0.54 Å, so the supercell may be too small for it, or the crystal unstable. With the Mo on N3, a check fails. Of the 19 atoms over 5.2 Å away, it moves 2 by more than the 0.5 Å that is allowed. The largest such move is Ca's 1.30 Å, so the supercell may be too small for it, or the crystal unstable. With the Mo on N1, a check fails. Of the 19 atoms over 5.1 Å away, it moves 7 by more than the 0.5 Å that is allowed. The largest such move is Ca's 0.86 Å, so the supercell may be too small for it, or the crystal unstable. With the Mo on N2, a check fails. Of the 15 atoms over 5.1 Å away, it moves 2 by more than the 0.5 Å that is allowed. The largest such move is Ca's 1.01 Å, so the supercell may be too small for it, or the crystal unstable. That bears only on a much dearer site's figure.", "No site between the atoms was calculated. Each cell was relaxed again after the Mo had been pushed 0.3 Å off its place, so that no symmetry could hold it. That lowered the cell's energy by 3.69 eV for the lone Mo on N1, and the results above are for that form. A lower form may still have been missed. Zero-point motion and the entropy of vibrations are left out."]}, "run_times": {"this_property": ["Choice of a supercell: 2 s on 16 vCPUs (AMD EPYC).", "r²SCAN single point, 15 runs: from 13 s (9 atoms, 1,080 k-points) to 14 min (54 atoms, 180 k-points, spin-polarised) on 16 vCPUs, summing to 45 min.", "r²SCAN relaxation in a fixed cell, 20 runs (54 atoms, 24 k-points): from 30 s (7 steps) to 11 min (spin-polarised, 27 steps) on 16 vCPUs, summing to 51 min.", "Together these used 26 vCPU-hours.", "Its runs, timed or not, include those on the perfect crystal, but not any shared ones behind its elements' energies and its competing phases."]}}